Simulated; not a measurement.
{"formula": "Y5MgSe6", "space_group": "C2/m", "property": "plasma frequency and Fermi velocity", "method": {"name": "r²SCAN", "program": "The DFT code and BoltzTraP2 26.3.1", "known_error": "In our tests on 28 metals, its plasma frequencies missed the measured ones by 13% in the median and were mostly too high, most of all in the magnets Fe and FeSn, at 1.7 and 2.6 times the measured."}, "notes": ["BoltzTraP2 interpolated the bands from 595 irreducible k-points. The sums over the Fermi surface are at 300 K, without spin–orbit coupling. The plasma frequency is Drude's, unscreened. All electrons are taken to have one mean free path λ, which isn't calculated. Correlations that make electrons heavier are left out."], "structure": {"cell": {"a": 6.988, "b": 12.188, "c": 6.995, "beta": 109.5}, "sites": [["Y", "2a", 0, 0, 0], ["Y", "4g", 0, 0.3282, 0], ["Y", "4h", 0, 0.1672, 0.5], ["Mg", "2d", 0, 0.5, 0.5], ["Se", "4i", 0.2636, 0, 0.7419], ["Se", "8j", 0.2394, 0.3408, 0.7412]], "relaxed_in": "r²SCAN", "starting_structure": "a calculated one from the Alexandria database"}, "values": {"plasma_frequency_eV": 3.3, "rms_fermi_velocity_1e5_m_per_s": 4.91, "resistivity_times_mean_free_path_1e-16_ohm_m2": 24.5, "lowest_plasma_frequency_eV": 2.78, "highest_plasma_frequency_eV": 3.86, "resistivity_times_mean_free_path_along_best_axis_1e-16_ohm_m2": 19.2, "resistivity_times_mean_free_path_along_worst_axis_1e-16_ohm_m2": 29.3}, "ground_state": {"method": "r²SCAN", "program": "dft", "energy_above_hull_meV_per_atom": 80, "magnetic_order": "none"}, "notes_on_the_results": {"notes": ["The plasma frequency is 3.86 eV at 2° from [101], 3.15 along b and 2.78 at 2° from [10−1], with a root mean square of 3.30. On their own k-mesh, these sums have 0.40 states per eV and atom at the Fermi level.", "The resistivity times λ is 19.2 × 10⁻¹⁶ Ω m² at 3° from [101], 27.5 along b and 29.3 at 3° from [10−1], with a harmonic mean of 24.5."]}, "run_times": {"this_property": ["r²SCAN single point with band energies, 5 runs (12 atoms, 192 k-points): from 15 s (bands at 320 k-points) to 31 s (bands at 595 k-points) on 16 vCPUs, summing to 2.0 min.", "BoltzTraP2, band interpolation and Boltzmann transport, 3 runs (12 atoms, 6 bands): from 4 s (94 irreducible k-points) to 7 s (595 irreducible k-points) on 4 vCPUs, summing to 15 s.", "Together these used 33 vCPU-minutes."]}}